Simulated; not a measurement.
{"formula": "CaYCuSeS2", "space_group": "Cmcm", "property": "elastic stiffness", "method": {"name": "r²SCAN, from the stresses under strains of about 1% with the atoms relaxed, at 0 K", "program": "dft", "known_error": "In our tests of r²SCAN on semiconductors and insulators without moments, the bulk modulus was typically 6% from the measured one (167 crystals), and the shear modulus 4%, mostly too high (57)."}, "notes": ["The constants are the independent ones, in Voigt's notation, with x along a and y in the plane of a and b.", "The remaining notes are on the crystal's structure and ground state.", "r²SCAN puts Cu's and Ag's filled d levels too high, so such a compound's gap is typically 0.6 to 1.1 eV too narrow, and can close."], "structure": {"cell": {"a": 3.881, "b": 12.866, "c": 10.539}, "sites": [["Ca", "4c", 0, 0.2316, 0.25], ["Y", "4a", 0, 0, 0], ["Cu", "4c", 0, 0.5242, 0.25], ["Se", "4c", 0, 0.9058, 0.25], ["S", "8f", 0, 0.3651, 0.5788]], "relaxed_in": "r²SCAN", "starting_structure": "a calculated one from the Open Quantum Materials Database"}, "values": {"bulk_modulus_GPa": null, "shear_modulus_GPa": null, "young_modulus_GPa": null, "poisson_ratio": null, "elastically_stable": false, "elastic_constants_GPa": {"C11": 146, "C12": 35.5, "C13": 19.7, "C22": 84.1, "C23": 29.1, "C33": 100, "C44": -5.1, "C55": 32.7, "C66": 35.6}, "density_g_per_cm3": 4.24}, "ground_state": {"method": "r²SCAN", "program": "dft", "energy_above_hull_meV_per_atom": 11, "magnetic_order": "none"}, "notes_on_the_results": {"notes": ["The crystal is mechanically unstable, and has no moduli: the strain ε₄ lowers its energy."]}, "run_times": {"this_property": ["r²SCAN relaxation in a fixed cell for the elastic constants, 7 runs (12 atoms, 80 k-points): from 6 s (3 steps) to 12 s (5 steps) on 16 vCPUs (AMD EPYC), summing to 68 s."]}}